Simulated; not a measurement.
{"property": "capture of carriers at a defect's level", "host": "α-quartz SiO₂", "formula": "SiO2", "space_group": "P3_221", "defect": "Ga on a site of Si next to an interstitial K", "symbol": "Ga_Si–K_i", "level": "(0/-1)", "method": "Every value is calculated by DFT, and not measured, in our plane-wave PAW DFT code. Each is under its method's name: the screened hybrid HSE06; DD-r²SCAN, which is r²SCAN with a share of 1/ε∞ = 0.417 of unscreened exact exchange; the middle-range hybrid HISS; or plain r²SCAN, whose gap is too narrow. The cell has 144 sites, on r²SCAN's lattice, with one mean-value k-point and smooth cutoffs centred on 510 eV (HSE06 and HISS) and 540 eV (DD-r²SCAN and r²SCAN). Each charge's start came from a search of many sites, shapes and spins in r²SCAN and HSE06, on an earlier build, or from further HSE06 relaxations that bettered it. HSE06 relaxed those starts. To find two states that a downhill path joins, one charge's structure is then given the other charge and relaxed. Each method relaxed both states at those spins, and followed each along the line through the minima, with closed shells kept unpolarised. Lower electronic states were searched for at both minima's structures, and not at the other points. The points take a looser SCF tolerance than the default, which moved a test's energy by under 0.2 meV. Where the carrier leaves its orbital on the defect, the difference of the two curves is extended as a straight line. Levels have Kumagai and Oba's correction (Phys. Rev. B 89, 195205), and count from that method's own band edges. The ions beyond the cell are added, as a second vibration that a point charge displaces, to the relaxation energies, Huang–Rhys factors, light, barriers and cross-sections. Cross-sections follow Alkauskas, Yan and Van de Walle (Phys. Rev. B 90, 075202), on each method's anharmonic curves. All take HSE06's electron–phonon coupling with the bands within 26 meV of the edge, uncorrected for the cell's charge, and a point charge's Sommerfeld factor at HSE06's harmonic mean mass. That analysis is by our own code. There is no spin–orbit coupling, dispersion term, vibrational entropy or narrowing of the gap by vibrations.", "lab_check": {"result": "This kind missed most of the marks that were set before it was compared with measurements. Only its levels passed. The figures are HSE06's, mostly for Si, Ge and GaN, and no gate oxide or silicon nitride was checked.", "levels": "Passed in HSE06 and DD-r²SCAN, and missed in the other two. 55 of 57 were found, and missed by 0.13 eV on average (10% of the gap), and by up to 0.67. DD-r²SCAN's missed by 0.13, HISS's by 0.18 and r²SCAN's by 0.28. Differences within a host missed by 0.14 eV, which is 90% of their mean size, though those over 0.2 eV had the right sign in 93% of pairs. The only three in oxides (Ga₂O₃ and ZnO) were all about 0.4 eV too shallow (34 to 71% of their depth). HSE06's gaps of GaN and AlN are 8% too narrow, and the other hybrids' 5 to 16% too wide. Oxides' gaps may be further off.", "relaxation_energies": "Missed. 20 were too large by 0.17 eV on average (53% of the measured mean), as an offset and not a factor, and the other hybrids' were larger still. In GaN about 0.07 eV of that comes from how the measured ones are defined. Changes within a host were good to 28%, and those over 0.1 eV had the right sign in 96% of pairs. Ten phonon energies were 37% too low, largely as they leave out the ions beyond the cell.", "light": "Missed. All 16 energies were too low, by 0.45 eV on average (17%; DD-r²SCAN's missed by 12% and HISS's by 11%) and by up to 1.3 in ZnO, though changes over 0.2 eV within a host all had the right sign. Ten widths in GaN were within 11% on average, but their order was unreliable.", "cross_sections": "Missed badly. 30 of 44 got a value. The 16 that release under three times their relaxation energy were off by a median factor of 10, and by up to 10⁵. The other 14 were off by a median factor of about 6,000, and by up to 10¹⁰ or more, nearly all too low, as were all 7 at attractive centres.", "barriers": "Missed. The cross-sections' own had a value for only 11, which missed by 0.02 eV on average, or as much as their size. Of the 16 classical barriers on the curves, 8 were under 0.1 eV, and the rest were 0.12 to 2.3 eV. So a high barrier or a small cross-section here doesn't show that the real capture is slow."}, "known_error": "A random sample, of 69 levels of 25 defects, was repeated in HSE06 in a cell about twice as large, at one k-point. In gaps over 2 eV the levels moved by 0.3% of the gap on average, the relaxation energies by 1.5% of their mean and the barriers by 5% of theirs. In narrower gaps those were 1.3%, 7% and 27%, the last mostly in a few cases. Cross-sections typically moved under twofold, but at worst by over 10⁵ (in Ge). By the later, fuller set of those repeats, about one in nine distances between the minima, and one in seven Huang–Rhys factors, moved by 10% or more. Searching 26 crossings in all coordinates changed their barriers by about 20% of their mean, and lowered 5 by over 0.1 eV. In a small cell, VASP's HSE06 repeated 172 sums of the two relaxation energies to 0.3% of their mean in the wider gaps, and to 0.5% in the narrower. In one more it ended in another electronic state, and was 55% higher. A barrier that rests on an extended curve is rough. Searching 61 defects again, with three times the random moves, found a lower state at 7 of their 183 stable charges (4%).", "definitions": "Q is the mass-weighted distance along the straight line from the higher charge's minimum (x = 0) to the lower's (x = 1). A charge's relaxation energy is its energy at the other's structure above its own minimum. Its phonon energy is from the cell's curvature along Q about that minimum, and its Huang–Rhys factor counts the phonons in its relaxation. A barrier on the curves is the least classical energy at which the two states meet, with the carrier at its band's edge. Tunnelling or a crossing off the line can make a real activation energy far lower, and a repulsive centre's field adds to it. Marcus's is (released − λ)²/4λ, for the mean relaxation energy λ, where the two are within twofold. A capture is inverted if it releases more than the final charge's relaxation energy. Light's energies are vertical ones, between the level and that band's edge. They're given where they lie in the gap and both charges keep the carrier on the defect, and don't show that it glows. A width is at half height, for a Gaussian. It takes one vibration along the line for all those in the cell, and so is narrower than they would give wherever soft and stiff ones both take part. A cross-section is for direct capture by many phonons alone, into one final structure, and is the coefficient over √(3kT/m), with the density-of-states mass. It leaves out capture through excited or hydrogen-like states, other vibrations, Auger capture and light, so a real one can be far larger. The carrier is taken to be in its band, though many oxides trap holes by themselves. A host's atom between the sites, with an empty site beside it, has sometimes just swung aside by about 1 Å, with its bonds whole. A small v is a vacancy.", "notes_with_values_in_HSE06_unless_they_name_another_method": ["Some of these results are doubtful; see the notes after them."], "band_gap_eV": {"HSE06": 7.82, "DD-r²SCAN": 10.58, "HISS": 8.97, "r²SCAN": 6.61}, "level_above_valence_band_eV": {"HSE06": 5.43, "DD-r²SCAN": 7.16, "HISS": 6.23, "r²SCAN": 4.47}, "distance_between_the_minima_u½Å": {"HSE06": 8.84, "DD-r²SCAN": 9.7, "HISS": 9.51, "r²SCAN": 8.75}, "longest_move_of_an_atom_Å": {"HSE06": 0.65, "DD-r²SCAN": 0.68, "HISS": 0.68, "r²SCAN": 0.64}, "part_of_each_relaxation_energy_from_ions_beyond_the_cell_eV": 0.33, "states": [{"charge": 0, "net_spin_μB": 0, "structure_in_HSE06": "One O lies between the sites, with 2 Si at 1.60 to 1.89 Å and 1 K at 2.50 Å. One O lies between the sites, with 1 Si at 1.59 Å, 1 Ga at 1.82 Å and 1 K at 2.58 Å. One K lies between the sites, with 9 O at 2.50 to 3.12 Å and 1 Ga at 3.13 Å. One Ga lies between the sites, with 4 O at 1.74 to 2.15 Å. A 2-fold site of O is empty, 3.82 Å from the O, 1.13 Å from the O and 1.55 Å from the K. A 4-fold site of Si is empty, 2.84 Å from the O, 1.96 Å from the O and 1.54 Å from the K. A 2-fold site of O is empty, 1.47 Å from the O, 3.40 Å from the O and 1.33 Å from the K. Of the host's other atoms, these have drawn together: Si–Si from 3.06 to 2.50 Å.", "relaxation_energy_eV": {"HSE06": 1.71, "DD-r²SCAN": 1.9, "HISS": 1.88, "r²SCAN": 1.65}, "phonon_energy_meV": {"HSE06": 18, "DD-r²SCAN": 19, "HISS": 19, "r²SCAN": 18}, "Huang_Rhys_factor": {"HSE06": 79.0, "DD-r²SCAN": 85.0, "HISS": 85.0, "r²SCAN": 77.0}}, {"charge": -1, "net_spin_μB": 1, "structure_in_HSE06": "One O lies between the sites, with 2 Si at 1.61 to 1.81 Å and 1 K at 2.47 Å. One K lies between the sites, with 8 O at 2.42 to 2.92 Å, 1 Si at 3.03 Å and 1 Ga at 3.06 Å. One Ga lies between the sites, with 3 O at 1.81 to 1.89 Å. A 4-fold site of Si is empty, 2.99 Å from the O, 1.66 Å from the K and 1.49 Å from the Ga. A 2-fold site of O is empty, 1.58 Å from the O, 1.12 Å from the K and 3.08 Å from the Ga. The two empty sites are 1.61 Å apart. Of the host's other atoms, these have drawn together: Si–Si from 3.06 to 2.50 Å.", "relaxation_energy_eV": {"HSE06": 2.31, "DD-r²SCAN": 2.76, "HISS": 2.67, "r²SCAN": 2.22}, "phonon_energy_meV": {"HSE06": 16, "DD-r²SCAN": 16, "HISS": 16, "r²SCAN": 16}, "Huang_Rhys_factor": {"HSE06": 130.0, "DD-r²SCAN": 150.0, "HISS": 150.0, "r²SCAN": 120.0}}], "electron_capture": {"reaction": "Ga_Si–K_i(0) + e⁻ → Ga_Si–K_i(-1)", "centre": "neutral", "energy_released_eV": {"HSE06": 2.39, "DD-r²SCAN": 3.42, "HISS": 2.75, "r²SCAN": 2.13}, "barrier_rests_on_an_extended_curve_in": "DD-r²SCAN", "barrier_on_the_curves_eV": {"HSE06": 0.0, "DD-r²SCAN": 0.07, "HISS": 0.0, "r²SCAN": 0.0}, "Marcus's_barrier_eV": {"HSE06": 0.02, "DD-r²SCAN": 0.13, "HISS": 0.02, "r²SCAN": 0.01}, "emitted_light_eV": {"HSE06": 0.08, "DD-r²SCAN": 0.66, "HISS": 0.07}, "absorbed_light_that_frees_the_carrier_eV": {"HSE06": 4.1, "DD-r²SCAN": 5.32, "HISS": 4.62, "r²SCAN": 3.78}, "direct_multiphonon_cross_section_at_300_K_cm²": {"HSE06": 4.5e-14, "DD-r²SCAN": 8.7e-15, "HISS": 5e-14, "r²SCAN": 4.6e-14}, "its_range_among_the_hybrids_in_decades": 0.8, "in_HSE06": {"coupling_eV_per_u½Å": 0.021, "coupling_taken_at": "Ga_Si–K_i(-1)", "Sommerfeld_factor_at_300_K": 1.0, "coefficient_at_300_K_cm³_per_s": 7.6e-07, "cross_section_cm²": {"150 K": 7.2e-14, "450 K": 3.3e-14}, "its_activation_energy_near_300_K_eV": -0.02}}, "hole_capture": {"reaction": "Ga_Si–K_i(-1) + h⁺ → Ga_Si–K_i(0)", "centre": "attractive", "energy_released_eV": {"HSE06": 5.43, "DD-r²SCAN": 7.16, "HISS": 6.23, "r²SCAN": 4.47}, "barrier_on_the_curves_eV": {"HSE06": "not found, as the level stops moving", "DD-r²SCAN": "not found, as the level stops moving", "HISS": "not found, as the level stops moving", "r²SCAN": "not found, as the level stops moving"}, "Marcus's_barrier_eV": {"HSE06": 1.45, "DD-r²SCAN": 2.5, "HISS": 1.72, "r²SCAN": 0.84}, "emitted_light_eV": {"HSE06": 3.72, "DD-r²SCAN": 5.26, "HISS": 4.35, "r²SCAN": 2.83}, "its_width_at_0_K_eV": {"HSE06": 0.52, "DD-r²SCAN": 0.52, "HISS": 0.53, "r²SCAN": 0.52}, "absorbed_light_that_frees_the_carrier_eV": {"HSE06": 7.74, "DD-r²SCAN": 9.92, "HISS": 8.9}, "no_cross_section": "The curves give none."}, "agreement_between_methods": {"the_level_lies": {"in the gap's upper half": "HSE06, DD-r²SCAN, HISS and r²SCAN"}, "the_electron's_capture_is": {"inverted": "HSE06, DD-r²SCAN and HISS", "not inverted": "r²SCAN"}, "the_hole's_capture_is": {"inverted": "HSE06, DD-r²SCAN, HISS and r²SCAN"}, "range_of_λ_among_the_hybrids_as_percent_of_its_mean": 15}, "atoms_in_HSE06": {"orbital_that_takes_the_carrier": "By Löwdin's projections at x = 0.5 and one k-point, which can make like atoms differ, it has 61% on Ga1 (mostly s), 6% on O1 (mostly p), 6% on O3 (mostly p), 5% on O4 (mostly p) and 5% on O5 (mostly p), and 1% on the half of the atoms that is furthest from the defect.", "bonds_and_near_distances_that_change_most_Å_from_0_to_-1": ["O5–Ga1 2.155 → 2.960", "O7–K1 3.036 → 3.477", "O4–K1 3.045 → 2.720", "O6–K1 3.119 → 2.839", "O8–K1 2.983 → 2.788", "O1–K1 2.581 → 2.421"], "columns": "atom | place at x = 0, in Å from the defect's middle | move to x = 1, in Å | moments at x = 0 and 1, in μB | Bader charges likewise", "nearest_atoms": ["O1 | 0.45 -1.73 -0.82 | -0.61 0.14 0.17 | 0.00 0.06 | -1.54 -1.55", "K1 | -1.08 0.04 0.27 | 0.03 0.10 0.53 | 0.00 0.00 | 0.88 0.87", "Ga1 | 1.89 -0.73 -0.35 | -0.32 -0.13 -0.10 | 0.00 0.54 | 2.03 1.41", "O2 | -0.76 2.51 0.44 | -0.15 0.07 0.05 | 0.00 0.00 | -1.64 -1.64", "Si1 | -0.38 -2.57 -1.88 | -0.11 0.02 0.03 | 0.00 0.01 | 3.34 3.33", "Si2 | -0.59 2.71 2.02 | 0.00 0.15 0.02 | 0.00 0.00 | 3.31 3.31", "O3 | 1.43 0.76 -1.14 | -0.26 0.07 0.18 | 0.00 0.07 | -1.51 -1.54", "O4 | 1.65 -0.65 1.42 | -0.19 -0.06 -0.01 | 0.00 0.06 | -1.50 -1.54", "Si3 | -1.80 4.08 0.31 | -0.03 0.05 -0.03 | 0.00 0.00 | 3.33 3.33", "O5 | 4.01 -1.04 -0.57 | 0.50 -0.11 0.00 | 0.00 0.04 | -1.63 -1.70", "O6 | -1.56 1.69 2.87 | 0.09 0.17 0.14 | 0.00 0.00 | -1.68 -1.68", "O7 | -1.64 1.68 -2.23 | 0.04 0.09 -0.01 | 0.00 0.00 | -1.67 -1.67", "O8 | -1.55 -1.78 2.58 | -0.03 -0.10 0.06 | 0.00 0.00 | -1.68 -1.68"]}, "curves_in_HSE06": {"columns": "x | Q in u½Å | the cell's energy in eV above its own minimum, of Ga_Si–K_i(0) | of Ga_Si–K_i(-1). Brackets mark a point that the curve leaves out, as one charge's electrons are changing their state there or before it, and a dash one that wasn't obtained.", "points": ["-0.66 | -5.83 | 2.674 | –", "-0.53 | -4.68 | 1.461 | –", "-0.39 | -3.40 | 0.648 | (3.338)", "-0.25 | -2.21 | 0.233 | (2.820)", "0.00 | 0.00 | 0.000 | 1.981", "0.17 | 1.47 | 0.068 | 1.414", "0.33 | 2.94 | 0.234 | 0.921", "0.50 | 4.42 | 0.459 | 0.530", "0.67 | 5.89 | 0.725 | 0.243", "0.83 | 7.36 | 1.028 | 0.064", "1.00 | 8.84 | 1.374 | 0.000", "1.25 | 11.05 | 2.018 | 0.164", "1.47 | 13.01 | 2.774 | 0.629", "1.69 | 14.90 | 3.742 | 1.426", "1.90 | 16.79 | 5.015 | 2.622"]}, "host_crystal": {"primitive_cell_Å": ["4.9192 0.0000 0.0000", "-2.4596 4.2602 0.0000", "0.0000 0.0000 5.4160"], "supercell_matrix": [[-2, 1, 0], [-2, -3, 0], [2, 1, 2]], "nearest_image_Å": 13, "means_over_directions_in_r²SCAN": {"optical_permittivity": 2.4, "static_permittivity": 4.5, "mean_longitudinal_optical_phonon_meV": 124}, "masses_of_one_band_and_valley_in_HSE06": {"electron": {"density_of_states": 0.49, "harmonic_mean": 0.49}, "hole": {"density_of_states": 4.2, "harmonic_mean": 3.0}}}, "notes_on_the_results": {"notes_with_values_in_HSE06_unless_they_name_another_method": ["This Ga_Si–K_i(0) lies 2.31 eV above the lowest that was found at that charge, and so is metastable. The level between the two charges' lowest states is at 7.06 eV from the valence band's edge.", "In Ga_Si–K_i(0), Ga has left its site.", "This Ga_Si–K_i(-1) lies 0.68 eV above the lowest that was found at that charge, and so is metastable. The level between the two charges' lowest states is at 7.06 eV from the valence band's edge.", "In Ga_Si–K_i(-1), Ga has left its site.", "Ga_Si–K_i(-1) is never the lowest charge (a negative U), by at least 0.19 eV: 0 and -2 are equal at 6.87 eV from the valence band's edge.", "In HSE06, DD-r²SCAN, HISS and r²SCAN the level stops moving along the line before it reaches the valence band. An excited state, which an extended curve may follow, or other motions could still take it there, so this doesn't show that holes are captured slowly.", "In HSE06, DD-r²SCAN, HISS and r²SCAN an atom moves by over 0.6 Å, so one straight vibration describes the change only roughly.", "A level that involves a strongly relaxed state can depend on the cell. "]}, "run_times": ["HSE06 relaxation and search for lower electronic states in our DFT code, 4 runs (145 atoms): 19 to 24 s each on one H100.", "HSE06 in our DFT code: both charges' relaxations, the points of both curves, and the searches for lower electronic states (145 atoms): 136 s on one H100.", "HSE06 relaxation of the perfect supercell, and band edges in the primitive cell, in our DFT code (144 atoms): 15 s on one H200.", "HSE06 electron–phonon couplings with the band edges in our DFT code (145 atoms): 114 s on one H100.", "DD-r²SCAN in our DFT code: both charges' relaxations, the points of both curves, and the searches for lower electronic states (145 atoms): 195 s on one H100.", "DD-r²SCAN relaxation of the perfect supercell, and band edges in the primitive cell, in our DFT code (144 atoms): 14 s on one H200.", "HISS in our DFT code: both charges' relaxations, the points of both curves, and the searches for lower electronic states (145 atoms): 195 s on one H100.", "HISS relaxation of the perfect supercell, and band edges in the primitive cell, in our DFT code (144 atoms): 24 s on one H200.", "r²SCAN in our DFT code: both charges' relaxations, the points of both curves, and the searches for lower electronic states (145 atoms): 562 s on 32 vCPUs (AMD EPYC 9755).", "r²SCAN relaxation of the perfect supercell, and band edges in the primitive cell, in our DFT code (144 atoms): 10 s on 32 vCPUs (AMD EPYC)."]}